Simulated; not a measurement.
{"formula": "CsAg5Te3", "space_group": "P4_2/mnm", "property": "point defect", "of": {"defect": "interstitial H"}, "method": {"name": "DD-RSH-CAM supercell at one k-point, with the atoms held where r²SCAN+rVV10 left them after a search in PBEsol, and corrected for its size", "program": "VASP 6.6.1, with our DFT code for the band gap and the permittivities, and pydefect 0.10.1 for the correction", "known_error": "Hydrogen's levels were 0.13 eV from measured ones on average in eight semiconductors."}, "notes": ["Those differ slightly, which adds to the error of any difference between the runs, and can by itself fail a check.", "Charges from +1 to −1 were calculated, in a supercell of 108 atoms whose images lie 13.6 Å apart. There, at one mean-value k-point, away from Γ, VASP relaxed 13 defect structures with PBEsol, and then, with r²SCAN+rVV10, the best at each charge that the defect held. A relaxation stops, often at its first step in the second functional, once it is predicted to gain under 4 meV more in the first or 8 meV in the second, and that gain is counted. One that runs out of steps may have up to 50 meV left. The size correction (after Kumagai and Oba) uses a static permittivity taken as 15.7 to 19.2 by axis. In our DFT code's perturbation theory with r²SCAN a polar vibration is too near zero in frequency to fix the permittivity, and that vibration is taken as real and very soft. That functional gives this crystal a direct gap of only 0.20 eV, so the permittivity is a rough one, from a coarse k-mesh that avoids the points of high symmetry.", "VASP then ran DD-RSH-CAM on four of the defect's structures and on the perfect cell, with the atoms held. Those are the states that were stable in r²SCAN or might become so, and the hybrid hasn't tested any other charge. The valence-band top is the perfect cell's highest level, moved by r²SCAN's step from its k-point to the true top, and the gap of 0.7 eV is DD-RSH-CAM's by our DFT code. These values leave out spin–orbit coupling, which narrows the ground state's gap by 0.09 eV. DD-RSH-CAM's share of exact exchange falls from 100% at short range to 10% at long range, which is the inverse of the crystal's electronic permittivity, and is half way between at 0.4 Å.", "Only its likeliest places were calculated, so a lower one may have been missed. Only the nearest neighbours are listed, so longer bonds may be left out.", "A shallow level's depth isn't the hybrid's own, since the model takes its mass and permittivity from the study in r²SCAN.", "The remaining notes are on the crystal's structure and ground state.", "The ground state's band edges weren't searched for again with spin–orbit coupling, so its gap with that may be too wide. The ground state's two gaps alone don't show whether spin–orbit coupling has inverted the bands.", "r²SCAN+rVV10 puts Cu's and Ag's filled d levels too high, so such a compound's gap is typically 0.6 to 1.1 eV too narrow, and can close."], "caution": "Some of these results are doubtful; see the notes after them.", "values": {"host_band_gap_eV": 0.68, "stable_charges": [1, 0], "transition_levels": [{"charges": "+1/0", "above_valence_band_eV": 0.67, "below_conduction_band_eV": 0.01, "kind": "shallow donor"}]}, "structure": {"cell": {"a": 14.619, "c": 4.547}, "sites": [["Cs", "4f", 0.1114, 0.1114, 0], ["Ag", "4g", 0.1802, 0.8198, 0], ["Ag", "8i", 0.0143, 0.3977, 0], ["Ag", "8i", 0.211, 0.415, 0], ["Te", "4f", 0.3998, 0.3998, 0], ["Te", "8i", 0.1765, 0.6146, 0]], "relaxed_in": "r²SCAN+rVV10", "starting_structure": "a measured one from the Crystallography Open Database"}, "ground_state": {"method": "r²SCAN+rVV10", "program": "our DFT code", "energy_above_hull_meV_per_atom": 0, "magnetic_order": "none"}, "notes_on_the_results": {"notes": ["As the Fermi level rises through the gap, the defect's charge goes from +1 to 0. (+1/0) is shallow: no deeper state of its electron was found, and a hydrogen-like model with a calculated band mass of 0.24 free-electron masses binds it by roughly 0.011 eV. No negative state was found to be stable in the gap (though the crossing (+1/−1) lies only 0.39 eV inside the conduction band).", "Counting from the valence-band top, the study from r²SCAN+rVV10's energies, in HSE06's gap of 0.5 eV, has (+1/0) shallow, about 0.011 eV from the conduction-band bottom by a hydrogen-like model.", "At a charge of +1, it has 1 Te at 1.74 Å.", "These further numbers aren't settled. Another state at a charge of 0 isn't counted, since some of the charge is in a band. If it is counted, then by DD-RSH-CAM's own states, at +1, 0 and −1, (+1/0) lies 0.17 eV inside the conduction band. The energy of so spread an electron depends on the cell. At its one k-point, the perfect crystal's lowest empty level lies 0.32 eV above the conduction-band bottom, and the electron gains up to 0.13 eV by exchange with itself."]}, "run_times": {"this_property": ["Our DFT code, r²SCAN DFPT permittivity and Born charges with their ground state (36 atoms, 40 k-points, further k-points of its own for the field's response): 9.1 min on 16 vCPUs (AMD EPYC).", "Our DFT code, RPA@r²SCAN dielectric matrix at one q-point with its ground state (36 atoms, 2 k-points, 4,054 empty bands, 100 eV screening cutoff): 9.6 min on 16 vCPUs (AMD EPYC).", "Our DFT code, DD-RSH-CAM single point, 2 runs (36 atoms, 6 k-points): 3.3 to 4.2 min each on 32 vCPUs (AMD EPYC).", "Our DFT code, DD-RSH-CAM's screened stand-in single point with band energies (36 atoms, 6 k-points, bands at 3 k-points): 5.2 min on 32 vCPUs (AMD EPYC).", "Our DFT code, r²SCAN single point (36 atoms, 12 k-points): 41 s on 4 vCPUs (AMD EPYC).", "Our DFT code, r²SCAN single point (36 atoms, 40 k-points): 25 s on 16 vCPUs (AMD EPYC).", "Our DFT code, r²SCAN single point with band energies, 2 runs (36 atoms, 32 k-points): 27 s (bands at 3 k-points) and 40 s (bands at 33 k-points) on 16 vCPUs.", "Our DFT code, HSE06 single point, 2 runs (36 atoms, 6 k-points): 3.0 to 3.5 min each on 32 vCPUs (Intel Xeon).", "Our DFT code, HSE06 single point with band energies (36 atoms, 6 k-points, bands at 3 k-points): 6.0 min on 32 vCPUs (Intel Xeon).", "Our DFT code, r²SCAN single point with band energies (36 atoms, 20 k-points, bands at 4 k-points): 49 s on 16 vCPUs (Intel Xeon).", "Our DFT code, r²SCAN DFPT permittivity and Born charges with their ground state (36 atoms, 12 k-points): 21 min on 16 vCPUs (AMD EPYC).", "Our DFT code, r²SCAN DFPT Γ-point phonons with their ground state (36 atoms, 12 k-points): 8.6 h on 16 vCPUs (Intel Xeon).", "pydefect, finite-size charge corrections, 15 runs: 2 to 4 s each on 4 vCPUs, summing to 41 s.", "Its runs, timed or not, include those on the perfect crystal, and the semilocal search for the defect's structures."]}}